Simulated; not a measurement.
{"step": "SiH3N(CH3)2* → N(CH3)2* + SiH3*", "covered_by": "Cl*, 14 in the cell, or 10.3 a nm²", "face": "C54-TiSi₂(111)", "about": "Part of a network of reactions for the thermal atomic layer deposition of TiSi2 on itself. The slab was cut from the crystal at rev-vdW-DF2's lattice (a = 4.805, b = 8.267, c = 8.541 Å), and is 6.9 Å thick, with its lowest 42% of atoms held and Si outermost. In rev-vdW-DF2 it had the lowest surface energy of 26 endings of 9 low-index faces that aren't polar, each in its smallest cell, at chemical potentials midway between those of the film's equilibria with its two neighbouring solids. In rev-vdW-DF2's tests of this slab with Cl, CO and an adatom, a finer k-mesh than the energies' moved an energy of adsorption by up to 0.01 eV (1.1%), a wider cell (where the site was the same) by 0.006 eV (0.5%), and more held layers by 0.04 eV (3.5%), where the percentages are of those energies' mean size. The film is taken to be this form of the crystal, though it may grow in another, or be amorphous.", "method": "Plane-wave PAW DFT in our DFT code. rev-vdW-DF2 made the structures and vibrations, from starts that learned potentials proposed, and r²SCAN+rVV10, optB88-vdW and RPBE are single points on those structures. optB88-vdW is close kin to rev-vdW-DF2, so their agreement shows little. RPBE has no dispersion, so it binds large fragments too weakly, to the slab and to each other. A star marks what is adsorbed. Energies are electronic, with no zero-point energy unless they say so. PET-MAD ran with D3 dispersion. The slab is Ti24Si48, with its lowest 30 atoms held, in a cell of 1.36 nm² by 25 Å, with a dipole correction. Its k-mesh is 2×2 shifted for structures and 3×3 for energies, which are extrapolated from a Gaussian smearing of 0.2 eV. Each energy had a search for lower electronic states. rev-vdW-DF2's also tested for a magnet, and the other methods have spin only where it found one. In a bond or a structure the slab's atoms are marked (s) and the layer's (l), and z is from the slab's highest atom under the layer alone. Atoms count as bonded within 1.22 times the sum of their covalent radii plus 0.1 Å, and hollows of different stacking aren't told apart. Wavenumbers are with the slab held still, so by the reduced mass the stretch of a bond to one of its atoms is too low, by up to about half where that atom is much the lighter. The layer is held still too, so the stretch of a heavy atom's bond to one of its light atoms can be several times too low. The layer's copies are spectators, and whatever the equation names is added to them. Every structure has that same count, which stay whole on the slab but are arranged anew, and its energy is taken against the layer alone, as its own search arranged it, which needn't be the lowest way. What is added can squeeze the spectators into the rest of a small cell, which can cost more than on a wide face at this coverage. Only a metal atom that is added, bare or in a complex, may bond to spectators, and not if one of its ligands is their like. Any other bond to one counts as another species, and so as another step. Whether such a layer would form, or last at a process's temperature, isn't tested here. Each reactant and product is at its lowest found, in a cell of its own with the whole layer. But SiH3N(CH3)2* was sought by landing the free molecule, so a lower form may lie behind a barrier. A path may pass through such a form, and the values still count from the given one.", "the_layer_alone_in_rev-vdW-DF2": {"copies_by_their_bonds": {"Cl to 1 Si and 1 Ti": 6, "Cl to 1 Si": 6, "Cl to 1 Si and 2 Ti": 2}, "it_rebuilds_the_face": "It moves atoms of the slab by up to about 1.6 Å."}, "search": "The learned potential PET-MAD began 36 scans and 80 guesses with the bonds half made, tried tops in 96 further arrangements of the spectators, and refined the lowest. DFT tried 2 of its lowest paths, and a lower one may exist. Moves between sites, of the spectators too, are taken to be faster than the step.", "known_errors": ["Against 15 barriers of small molecules on Ru, Rh, Ir and NiAl, derived from measurements (three are those of functionals that match molecular beams, one of them RPBE), the mean absolute error was 0.41 eV (46% of the mean size) in rev-vdW-DF2, 0.50 (55%) in r²SCAN+rVV10, 0.35 (39%) in optB88-vdW and 0.16 (18%) in RPBE. On average rev-vdW-DF2 put the 7 from the gas 0.56 eV (77%) too low, the 5 splittings on the surface 0.29 eV (31%) too low and the 3 recombinations 0.28 eV (22%) too high. In rev-vdW-DF2, 29 differences between them of over 0.2 eV (0.87 on average) were 58% off, and 86% had the right sign. So rev-vdW-DF2 missed our pass mark (0.2 eV and 25%, with differences under 50% off and 85% right in sign). RPBE met it. Trends between faces are barely tested. No measured case had a halogen, a precursor or a large ligand, or was on Mo or a silicide.", "That check is of clean faces. Among spectators only two values were checked, water's binding among O on Ru and CO's barrier to burning among O on Rh (with 0.44 of a layer, against the measured 0.5), and the mean absolute error was 0.18 eV (20% of the mean size) in rev-vdW-DF2, 0.33 (37%) in r²SCAN+rVV10, 0.18 (21%) in optB88-vdW and 0.27 (30%) in RPBE. These are too few for a pass.", "A lower arrangement may exist. A fragment that is no step's reactant has seldom had such a start.", "Of 161 random states and tops on covered faces, a search twice as long from another seed found one lower by over 0.1 eV for 29 (18%), by 1.12 eV at most, and only a higher one for 25. It found one for 1 of the 2 that had none.", "In 14 random cases with no spin in the narrower cells, VASP's r²SCAN+rVV10 gave the saddles' heights over their two ends within 0.008 eV of this program's on average (1.0% of their mean size), and 0.04 eV at worst."], "outcome": "The top is a saddle that was converged on DFT's forces, with a negative curvature along its mode. DFT relaxations from its two sides gave the structures before and after it. Those could stop at 0.05 eV/Å, so either may be a shelf and no true minimum. It's the highest point of a path of several stages, not all of which DFT followed. The reactants are still whole on both sides of this saddle, so it only changes how they're bound. A further search went on from there towards the products, and its top lies 1.19 eV lower in rev-vdW-DF2, though that is no converged saddle.", "top_above_the_reactants_eV": {"covered": {"r²SCAN+rVV10": 2.77, "optB88-vdW": 2.68, "RPBE": 3.39}}, "top_above_the_free_molecule_eV": {"covered": {"r²SCAN+rVV10": 2.38, "optB88-vdW": 2.06, "RPBE": 3.9, "signs": "agree"}}, "rates": {"about": "By transition-state theory, at kT/h over the highest in free energy of the top and the two sides, with no tunnelling, diffusion or count of equivalent paths. Where two fragments meet, a constant is per site, and is to be multiplied by both coverages. The adsorbate's atoms vibrate harmonically on a rigid slab, with imaginary modes and those under 50 cm⁻¹ raised to that, which understates the entropy of what is loosely bound. They leave out the layer's own vibrations and the entropy of its arrangements. The products apart have no energy here, so no rise to them is counted.", "°C": [200, 300, 400], "forward": {"rev-vdW-DF2_zero_point_change_to_the_top_eV": 0.05, "rev-vdW-DF2_prefactor_over_the_top_at_300_°C_per_s": "3.7e+10", "log10_rate_constant_per_s": {"rev-vdW-DF2": [-18.9, -13.8, -10.2], "r²SCAN+rVV10": [-19.5, -14.3, -10.6], "optB88-vdW": [-18.5, -13.5, -9.9], "RPBE": [-26.1, -19.7, -15.3], "range": [7.6, 6.2, 5.4], "range_without_RPBE": [1.0, 0.8, 0.7]}}, "from_the_gas": {"about": "Of an ideal gas that is trapped at every collision, and then either leaves or takes this step, on 15 sites a nm². It assumes a free way to where the path begins, which may be a ready hole in the layer, so the real chance may be orders of magnitude lower.", "collisions_per_site_and_s_at_10_Pa": [9300.0, 8500.0, 7800.0], "log10_chance_per_collision_if_the_way_in_is_free": {"rev-vdW-DF2": [-31.2, -26.9, -23.8], "r²SCAN+rVV10": [-32.9, -28.3, -25.0], "optB88-vdW": [-29.6, -25.5, -22.7], "RPBE": [-49.2, -41.7, -36.4], "range": [19.6, 16.2, 13.7], "range_without_RPBE": [3.3, 2.8, 2.3]}}}, "in_rev-vdW-DF2": {"apart": {"SiH3N(CH3)2*": "no bond to the slab", "SiH3*": "Si to 1 Si"}, "along_the_path": {"before": {"eV_against_the_top_on_the_structures_mesh": -0.84, "parting_N5–Si10_Å": 1.83, "bonded": "N to 1 Si"}, "top": {"eV_against_the_top_on_the_structures_mesh": 0.0, "parting_N5–Si10_Å": 1.91, "bonded": "N to 1 Si; Si to 1 Si; H to 1 Ti"}, "after": {"eV_against_the_top_on_the_structures_mesh": -0.06, "parting_N5–Si10_Å": 1.96, "bonded": "N to 1 Si; Si to 2 Si and 1 Ti; H to 1 Ti"}}, "at_the_top": {"bonds_to_the_slab_Å": {"N5–Si(s)": [2.02], "Si10–Si(s)": [2.76], "H12–Ti(s)": [1.9]}, "own_bonds_Å": {"C1–N5": 1.5, "N5–C6": 1.5, "N5–Si10": 1.91, "Si10–H11": 1.48, "Si10–H12": 1.62, "Si10–H13": 1.49}, "bader_charge_e": -0.09, "bader_charges_e": {"C1": 0.26, "N5": -1.48, "C6": 0.27, "Si10": 2.42}, "work_function_eV": {"the_layer_alone": 5.37, "with_it": 4.88}, "wavenumbers_cm-1": "131i 93 144 170 175 247 281 304 346 395 399 493 538 609 790 809 841 865 968 994 1076 1088 1140 1181 1382 1410 1427 1432 1451 1455 1576 2179 2206 2952 2959 3020 3032 3099 3121", "to_the_nearest_spectators_Å": ["H3–Cl(l) 2.33", "H7–Cl(l) 2.58", "H13–Cl(l) 2.59"]}}, "notes": ["SiH3N(CH3)2* is bound differently on the clean face (N to 1 Si; Si to 1 Si and 1 Ti; H to 1 Ti), so the two faces' values are of unlike states.", "The clean face's top is no saddle.", "The two faces' tops are bound in unlike ways, so their difference includes a change of path.", "In RPBE the reactant lies above the free molecule at this structure, so barriers and rates from that state mean little there."], "doubts": ["Some of these results are doubtful; see the notes after them."], "notes_on_the_results": {"doubts": ["SiH3N(CH3)2*, with the layer, moves an atom of the slab by about 1.95 Å, so it doesn't simply lie on the face as that was cut.", "On PET-MAD 14 of 112 starts of SiH3N(CH3)2* broke up, so it may split where it reaches the slab, as most of those starts put it in a ready hole in the layer. Its state is only the lowest that stayed whole.", "In rev-vdW-DF2 1 of 5 starts of SiH3N(CH3)2* on the clean face didn't stay as they were. The lowest of those became SiH2N(CH3)2* + H*, 0.27 eV above the given state, which may be short-lived.", "SiH3*, with the layer, moves an atom of the slab by about 2.11 Å, so it doesn't simply lie on the face as that was cut.", "The top, with the layer, moves an atom of the slab by about 2.14 Å, so it doesn't simply lie on the face as that was cut."]}, "run_times": ["a search for a fragment's layers with the learned potential PET-MAD (96 atoms): 2,036 s on 16 vCPUs (AMD EPYC).", "anneals by molecular dynamics, and relaxations with a learned potential, and not DFT (86 atoms): 77 s on one shared H100.", "relaxations with a learned potential, and not DFT (86 atoms): 2 s on one shared H100.", "rev-vdW-DF2 relaxation of a slab in our DFT code, 5 runs (86 atoms): 74 to 356 s each on 16 vCPUs (AMD EPYC).", "rev-vdW-DF2 single point on a slab in our DFT code, with a search for lower electronic states, 6 runs (86 to 99 atoms): 26 to 343 s each on 16 vCPUs (AMD EPYC, Intel Xeon).", "a search for a fragment's poses with the learned potential PET-MAD (85 atoms): 1,448 s on 16 vCPUs (AMD EPYC).", "a search for a step's saddles with the learned potential PET-MAD, 3 runs (85 to 99 atoms): 876 to 4,222 s each on 16 vCPUs (AMD EPYC, Intel Xeon).", "a search for a fragment's poses among spectators with the learned potential PET-MAD (99 atoms): 2,258 s on 16 vCPUs (Intel Xeon).", "rev-vdW-DF2 search for a saddle and its ends in our DFT code, with the learned potential PET-MAD choosing the steps, 2 runs (99 atoms): 863 to 2,031 s each on 16 vCPUs (AMD EPYC, Intel Xeon).", "r²SCAN+rVV10 single point on a slab in our DFT code, with a search for lower electronic states, 3 runs (86 to 99 atoms): 105 to 192 s each on 16 vCPUs (AMD EPYC).", "optB88-vdW single point on a slab in our DFT code, with a search for lower electronic states, 3 runs (86 to 99 atoms): 90 to 139 s each on 16 vCPUs (Intel Xeon).", "RPBE single point on a slab in our DFT code, with a search for lower electronic states, 3 runs (86 to 99 atoms): 29 to 86 s each on 16 vCPUs (AMD EPYC).", "rev-vdW-DF2 force constants of an adsorbate by finite differences in our DFT code, 3 runs (99 atoms): 393 to 916 s each on 16 vCPUs (AMD EPYC)."]}